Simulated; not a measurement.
{"formula": "Y4Sn2Ge", "space_group": "C2/m", "property": "plasma frequency and Fermi velocity", "method": {"name": "r²SCAN", "program": "The DFT code and BoltzTraP2 26.3.1", "known_error": "In our tests on 28 metals, its plasma frequencies missed the measured ones by 13% in the median and were mostly too high, most of all in the magnets Fe and FeSn, at 1.7 and 2.6 times the measured."}, "notes": ["BoltzTraP2 interpolated the bands from 850 irreducible k-points. The sums over the Fermi surface are at 300 K, without spin–orbit coupling. The plasma frequency is Drude's, unscreened. All electrons are taken to have one mean free path λ, which isn't calculated. Correlations that make electrons heavier are left out.", "These are the figures of the magnetic order that is given, and can change much with that order."], "caution": "The crystal's structure or ground state is in some doubt; see the notes after the results.", "structure": {"cell": {"a": 11.536, "b": 4.563, "c": 8.657, "beta": 121.57}, "sites": [["Y", "4i", 0.0842, 0, 0.3718], ["Y", "4i", 0.3242, 0, 0.924], ["Sn", "4i", 0.3579, 0, 0.3364], ["Ge", "2a", 0, 0, 0]], "relaxed_in": "r²SCAN", "starting_structure": "a calculated one from the Alexandria database"}, "values": {"plasma_frequency_eV": 2.14, "rms_fermi_velocity_1e5_m_per_s": 3.17, "resistivity_times_mean_free_path_1e-16_ohm_m2": 40.1, "lowest_plasma_frequency_eV": 1.73, "highest_plasma_frequency_eV": 2.64, "resistivity_times_mean_free_path_along_best_axis_1e-16_ohm_m2": 30.1, "resistivity_times_mean_free_path_along_worst_axis_1e-16_ohm_m2": 51.0, "spin_polarisation_of_current_percent": 55}, "ground_state": {"method": "r²SCAN", "program": "dft", "energy_above_hull_meV_per_atom": 94, "magnetic_order": "ferromagnetic", "kind_of_order_is_decided_in_this_method": false}, "notes_on_the_results": {"notes": ["The plasma frequency is 2.64 eV at 17° from [101], 1.93 along [10−1] and 1.73 along b, with a root mean square of 2.14.", "The resistivity times λ is 30.1 × 10⁻¹⁶ Ω m² at 21° from the normal to the ab plane, 45.4 at 4° from [10−1] and 51.0 along b, with a harmonic mean of 40.1.", "The mean plasma frequency is 1.88 eV for the majority spin and 1.01 eV for the minority spin, which add in squares. In these sums the two spins have 0.27 and 0.21 states per eV and atom, with root-mean-square velocities of 3.74 and 2.26 × 10⁵ m/s. With one relaxation time, the current's spin polarisation is 55%, in favour of the majority spin.", "The remaining notes are on the crystal's structure and ground state.", "DFT often gives a metal weak moments that the real one lacks, so this one's may not be real."]}, "run_times": {"this_property": ["r²SCAN single point with band energies, 5 runs (7 atoms, 450 k-points, spin-polarised): from 24 s (bands at 295 k-points) to 2.1 min (bands at 850 k-points) on 16 vCPUs, summing to 4.2 min.", "BoltzTraP2, band interpolation and Boltzmann transport, 3 runs (7 atoms, 10 bands): from 4 s (116 irreducible k-points) to 9 s (850 irreducible k-points) on 4 vCPUs (AMD EPYC), summing to 17 s.", "Together these used 68 vCPU-minutes."]}}